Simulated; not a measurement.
{"formula": "Cr5Si3", "space_group": "I4/mcm", "property": "pair of antisites", "of": {"defect": "Cr and Si on each other's sites", "charge": 0}, "method": {"name": "r²SCAN supercell, relaxed in a fixed cell", "program": "dft", "known_error": "It wasn't checked against measurement; in seven tests a larger cell changed it by up to 0.34 eV, and may change it by more where the two atoms aren't neighbours or leave their sites."}, "notes": ["Those differ slightly, which adds to the error of any difference between the runs, and can by itself fail a check.", "An element's sites are numbered in the order in which the structure lists them.", "The remaining notes are on the crystal's structure and ground state.", "A real form can lie above another if it is made at high pressure or temperature. DFT can also misrank two forms, as r²SCAN puts rutile above anatase, and hcp Co above bcc.", "r²SCAN puts the magnetic metals Cr, Fe and Co too low in energy beside many of their compounds, so one that has been made can seem unstable, most of all where that element is among its competing phases.", "r²SCAN can give a metal moments that are too large, or that the real one lacks, and can choose the wrong order."], "caution": "The crystal's structure or ground state is in some doubt; see the notes after the results.", "values": {"energy_to_exchange_two_nearby_atoms_eV": null}, "structure": {"cell": {"a": 9.172, "c": 4.637}, "sites": [["Cr", "4b", 0, 0.5, 0.25], ["Cr", "16k", 0.078, 0.2262, 0], ["Si", "4a", 0, 0, 0.25], ["Si", "8h", 0.1647, 0.6647, 0]], "relaxed_in": "r²SCAN", "starting_structure": "a measured one from the Crystallography Open Database"}, "ground_state": {"method": "r²SCAN", "program": "dft", "energy_above_hull_meV_per_atom": 26, "magnetic_order": "antiferromagnetic"}, "notes_on_the_results": {"notes": ["Its energy isn't settled. It changes the moments of atoms over 5.2 Å away by up to 0.5 μB, so the supercell has left the crystal's magnetic state. In a supercell of 64 atoms that repeats every 9.3 Å, the calculation gave 1.66 eV for the exchange of Cr1–Si2 (2.43 Å). The cell's net moment changed by 1.74 μB. A lone swap's energy in this crystal may be very different, so nothing here counts as a value. A learned potential (PET-OMat) gave DFT its first guess.", "The remaining notes are on the crystal's structure and ground state.", "The crystal lies 26 meV per atom above another structure of this formula, one built by analogy with a form of Mn₅Si₃, in space group P6_3/mcm.", "In its magnetic order, a distortion strains the crystal by up to 0.6% and shifts atoms by up to 0.04 Å, which is averaged out in the structure that is given."]}, "run_times": {"this_property": ["The learned potential PET-OMat, relaxations of a supercell with an antisite pair (64 atoms, 12 defect positions): 40 s on 16 vCPUs (Intel Xeon).", "r²SCAN relaxation in a fixed cell, 2 runs (64 atoms, 3×3×3 k-mesh, spin-polarised): 1.8 h (8 steps) and 1.9 h (19 steps) on 16 vCPUs (AMD EPYC).", "r²SCAN relaxation in a fixed cell, 3 runs (64 atoms, 3×3×3 k-mesh, spin-polarised): from 91 min (7 steps) to 3.0 h (17 steps) on 32 vCPUs (AMD EPYC), summing to 6.2 h.", "r²SCAN single point, 9 runs (spin-polarised): from 10 s (16 atoms, 108 k-points) to 5.7 min (64 atoms, 3×3×3 k-mesh) on 16 vCPUs (AMD EPYC), summing to 31 min.", "r²SCAN single point (64 atoms, 240 k-points, spin-polarised): 13 min on 32 vCPUs (AMD EPYC).", "r²SCAN single point, with its SCF unconverged, 5 runs (64 atoms, 3×3×3 k-mesh, spin-polarised): 14 to 31 min each on 16 vCPUs (AMD EPYC), summing to 2.1 h.", "r²SCAN single point, 5 runs (64 atoms, 3×3×3 k-mesh, spin-polarised): 23 to 52 min each on 32 vCPUs, summing to 3.1 h.", "r²SCAN single point, 4 runs (64 atoms, 3×3×3 k-mesh, spin-polarised): 11 to 19 min each on 16 vCPUs (AMD EPYC), summing to 63 min.", "r²SCAN relaxation in a fixed cell, 9 runs (64 atoms, 3×3×3 k-mesh, spin-polarised): from 3.0 min (5 steps) to 8.3 min (7 steps) on 16 vCPUs (AMD EPYC), summing to 51 min.", "r²SCAN relaxation in a fixed cell, with its SCF unconverged, 3 runs (64 atoms, 3×3×3 k-mesh, spin-polarised): from 22 min to 84 min (12 steps) on 16 vCPUs (AMD EPYC), summing to 2.2 h.", "Together these used 471 vCPU-hours.", "Its runs, timed or not, include those on the perfect crystal."]}}